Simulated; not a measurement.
{"formula": "Ba4Bi2S", "space_group": "I4/mmm", "property": "spin–orbit splittings at the band edges", "method": {"name": "r²SCAN with spin–orbit coupling", "program": "dft", "known_error": "In our tests on 11 semiconductors with no atom heavier than tellurium, r²SCAN's split-off energies were typically 5% under the measured ones (in Carrier and Wei, arXiv:cond-mat/0403409), while its gaps are usually too narrow, and its spin splittings have had only one test against measurement (Sakano et al., arXiv:1205.3005)."}, "notes": ["The bands, and so the gap, were made self-consistent with spin–orbit coupling, with no atom moved.", "The crystal has an inversion, which with time reversal keeps every level twofold, so no band's spins are split.", "Coordinates of k are in the reciprocal axes of the conventional cell.", "The remaining notes are on the crystal's structure and ground state.", "The ground state's two gaps alone don't show whether spin–orbit coupling has inverted the bands.", "Without spin–orbit coupling, the gap in r²SCAN+rVV10 of a compound of Pb, Bi or Po can be far wider than the real one, as it is in PbTe and Bi₂Te₃.", "With spin–orbit coupling a gap in r²SCAN+rVV10 is usually too narrow, unless the bands are inverted, so it needn't be nearer the real one than the gap without."], "caution": "Some of these results are doubtful; see the notes after them.", "values": {"r²SCAN_gap_without_the_coupling_eV": 0.89, "r²SCAN_gap_with_the_coupling_eV": 0.5, "valence_top_at": "Γ", "conduction_bottom_at": "zone-boundary point k = (0, 0, 1)", "valence_spin_splitting_meV": 0, "valence_spin_splitting_coefficient_α_eV_Å": 0, "conduction_spin_splitting_meV": 0, "conduction_spin_splitting_coefficient_α_eV_Å": 0}, "structure": {"cell": {"a": 5.806, "c": 18.372}, "sites": [["Ba", "4c", 0, 0.5, 0], ["Ba", "4e", 0, 0, 0.1773], ["Bi", "4e", 0, 0, 0.3672], ["S", "2a", 0, 0, 0]], "relaxed_in": "r²SCAN+rVV10", "starting_structure": "a calculated one from the Open Quantum Materials Database"}, "ground_state": {"method": "r²SCAN+rVV10", "program": "dft", "energy_above_hull_meV_per_atom": 96, "magnetic_order": "none"}, "notes_on_the_results": {"notes": ["In so narrow a gap the coupling may have inverted the bands, which this calculation doesn't check.", "Without the coupling, neither edge is a threefold level that lies clear of the other bands, so no split-off energy is given."]}, "run_times": {"this_property": ["r²SCAN single point, 2 runs (7 atoms): 7 s (32 k-points) and 9 s (147 k-points) on 4 vCPUs (AMD EPYC).", "r²SCAN single point with band energies, 3 runs (7 atoms, 72 k-points): from 7 s (bands at 6 k-points) to 17 s (bands at 58 k-points) on 4 vCPUs (AMD EPYC), summing to 34 s.", "r²SCAN+SOC single point with band energies (7 atoms, 75 k-points, with a search for the band edges over many further k-points): 11 s on 16 vCPUs (AMD EPYC).", "Together these used 6.3 vCPU-minutes."]}}